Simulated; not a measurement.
{"formula": "ZrFe4Al", "space_group": "F-43m", "property": "magnetic ground state among collinear orders", "method": {"name": "r²SCAN", "program": "dft", "known_error": "On metals of V to Ni other than oxides and halides in our tests, it told rightly whether a magnet has a net moment or is an antiferromagnet in 82 of 96, made strong magnets' net moments 14% too large on average, and gave moments to 13 of 22 that have no magnetic order. Its competing phases and elements may have used one too. Put on one zero, their energies agreed within 0.13 meV per atom in nine of ten, but about one magnetic run in fifty ended in another state."}, "notes": ["The moments are spins alone, and a site's is that within a sphere whose radius is about 0.4 of its atom's shortest bond.", "Moments that are too large can reverse the polarisation's sign, as they do in iron.", "r²SCAN puts the magnetic metals Cr, Fe and Co too low in energy beside many of their compounds, so one that has been made can seem unstable, most of all where that element is among its competing phases.", "In our tests r²SCAN made most magnetic metals' net moments too large, a few by over half. A weak moment can be several times too large, and even a large one may not be real."], "caution": "Some of these results are doubtful; see the notes after them.", "structure": {"cell": {"a": 6.883}, "sites": [["Zr", "4a", 0, 0, 0], ["Fe", "16e", 0.6243, 0.6243, 0.6243], ["Al", "4c", 0.25, 0.25, 0.25]], "relaxed_in": "r²SCAN", "starting_structure": "a calculated one from the Materials Project"}, "values": {"magnetic_order": "ferrimagnetic", "kind_of_order_is_decided_in_this_method": true, "net_moment_μB_per_formula_unit": 7.48, "magnetisation_T": 1.07, "site_moments_μB": {"Zr": -0.64, "Fe": 2.3, "Al": -0.16}, "spin_polarisation_at_fermi_level_percent": -22, "list_of_orders": [{"order": "parallel spins on Fe with Zr opposed", "energy_meV_per_magnetic_atom": 0}, {"order": "spins opposed in half of the Fe–Fe pairs at 2.42 Å and none at 2.45 Å", "energy_meV_per_magnetic_atom": 83}, {"order": "spins opposed in 2/3 of the Fe–Fe pairs at 2.42 Å and none at 2.45 Å", "energy_meV_per_magnetic_atom": 121}, {"order": "spins opposed in none of the Fe–Fe pairs at 2.42 Å and half at 2.45 Å", "energy_meV_per_magnetic_atom": 121}]}, "ground_state": {"method": "r²SCAN", "program": "dft", "energy_above_hull_meV_per_atom": 38}, "notes_on_the_results": {"notes": ["By their coarse meshes of k-points, the list's energies can be several meV off.", "The polarisation is averaged over about 0.1 eV, and is negative since it favours the minority spin.", "This is the lowest state found from 14 collinear starts. The list's distances and energies, per Fe, are from rougher runs with fewer k-points, on the structure relaxed from parallel spins. With the two compared states relaxed and with the full k-points, the best other state whose large spins aren't parallel lies 72 meV per Fe higher. The list leaves out further states, from +192 up."]}}